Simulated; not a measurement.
{"material": "amorphous SiO₂/largely crystalline HfO₂ with an oxide layer of 75% Ge and 25% Ce", "family": "dipole layers between amorphous silica and largely crystalline hafnia", "design": {"dopant": "Ge", "codopant": "Ce", "share": 25}, "added_cations_1e14_per_cm2": {"Ce": 1.81, "Ge": 5.44}, "method": "Learned potentials made this structure. NEP89 quenched the two films, and PET-MAD relaxed them, and then, with every mass set to 25 u, melted the middle of the stack at 5000 K, held it at 3200 K for 4.5 ps, cooled it to 1400 K in 9 ps and then to 100 K, and relaxed it. r²SCAN at 500 eV (PAW, Γ point, dipole correction) then relaxed it for up to 12 steps, towards 0.12 eV/Å. Atoms tagged 0 stayed where the potentials put them, and those tagged 2 moved as one body. The undoped stacks' and crystalline oxides' values were calculated beforehand in the DFT code, with the same PAW files. A threshold shift is the vacuum step of a blank, which is the same stack with a layer of HfO₂, less this stack's.", "check_against_measurements": "This method missed its check: for six elements, differences between mean shifts were 0.32 V off, where 0.25 was allowed and predicting no change gives 0.44. That supports a large change's direction, and not its size. The other quantities are unchecked. No measured shift was compared for Ce. No measured shift was compared for Ge.", "limits": "There is no silicon channel, gate metal or fixed charge, and the layer was put at the interface by hand. The potentials have no explicit long-range electrostatics. PET-MAD's energies favour large dipoles more than r²SCAN's do, so it probably exaggerates differences between layers. The slab's free faces can set its gap. The melt's height is fixed by an assumed volume for each oxide, which the added thickness mostly repeats.", "note": "This is one small glass. Its step scatters from glass to glass by 0.6 to 1.2 V, depending on the layer, so only the mean of many is a prediction. A state's shares are as the DFT code divides it among the atoms, and another division would give other shares.", "zero_of_the_shifts": "The blank only adds HfO₂ to HfO₂, which should shift nothing, yet its vacuum step lies 0.26 ± 0.05 V from that of the stack with no layer, for an unknown cause. So the zero of these shifts is unsure by about that much, and those from the blank were mostly more negative than the measured ones.", "threshold_shift_of_all_cells_V": {"mean": -0.281, "standard_error": 0.07, "cells": 121, "mean_from_the_stack_with_no_layer": -0.006}, "r2SCAN": {"vacuum_step_hafnia_less_silica_eV": -1.525, "slab_gap_eV": 1.708, "highest_filled_state_shares": {"Si": 0.0, "O": 0.92, "Hf": 0.05, "Ge": 0.0, "Ce": 0.02}, "lowest_empty_state_shares": {"Si": 0.0, "O": 0.03, "Hf": 0.0, "Ge": 0.0, "Ce": 0.96}, "threshold_shift_V": 0.133, "largest_force_left_eV_per_angstrom": 0.091, "dopants": {"Ce": {"effective_coordination_number": 5.21, "oxygen_bond_angstrom": 2.233, "share_of_its_oxygens_on_Si": 0.3, "share_of_its_oxygens_on_Hf": 0.7}, "Ge": {"effective_coordination_number": 3.97, "oxygen_bond_angstrom": 1.746, "share_of_its_oxygens_on_Si": 0.43, "share_of_its_oxygens_on_Hf": 0.43}}, "Si_O_Si_bridges": 40, "oxygens_on_one_Si": 16, "O_O_bonds": 0}, "structure_from_the_learned_potentials": {"cell_angstrom": [10.5, 10.5, 29.0], "elements": "Si O O O O O O O O O Si Si O Si O O O O O Si O O Si Si Si O O Si O O O O O Si Si Si Si O O O Si O Si O O Si O Si O O O O O O O Si Si O O Si O Si Si O O Si O O O O O Si Hf Hf O Hf Hf O O O Hf O Hf O O O O O O O O O O O Hf Hf O O O O O O O O O O O Hf O O O Hf O Hf Hf O Hf O O Hf O Hf Hf O O Hf O O Hf O O Hf Hf O Hf O O O Hf O Hf O O Hf O Ge O O O O Ce O O Ce O O Ge O Ge Ge Ge O O O O O Ge O", "tags": "010010000000111110100001100110100011110101010110101010110010011000011110111212122212222222211122112221121221121212111212122211122111212111121221111111111111111111111111", "positions_angstrom": [[1.001, 0.464, 6.102], [0.618, 9.129, 9.752], [0.733, 9.462, 5.476], [10.414, 1.648, 5.761], [1.161, 6.391, 14.601], [9.079, 9.995, 8.44], [3.467, 5.588, 7.314], [7.79, 6.24, 5.114], [2.524, 7.428, 5.489], [0.857, 7.606, 7.427], [3.625, 1.691, 6.566], [9.263, 5.832, 5.697], [7.526, 3.441, 14.973], [6.563, 0.224, 16.174], [6.046, 10.448, 12.105], [5.511, 8.171, 17.889], [9.096, 6.106, 11.767], [1.061, 4.887, 7.664], [2.89, 7.796, 10.413], [0.24, 6.236, 8.057], [2.949, 3.075, 7.053], [9.174, 3.035, 7.794], [0.988, 7.881, 5.825], [9.391, 5.263, 10.439], [2.674, 4.142, 11.175], [4.939, 6.402, 5.166], [7.831, 2.153, 5.736], [2.369, 1.116, 12.082], [10.454, 6.219, 9.633], [4.55, 7.909, 7.246], [4.885, 1.498, 10.288], [6.599, 3.22, 7.794], [0.977, 0.293, 7.708], [2.572, 4.368, 7.927], [9.478, 2.291, 10.703], [0.04, 10.418, 8.972], [2.233, 5.394, 13.902], [7.538, 8.904, 10.234], [10.41, 6.859, 5.104], [5.15, 7.617, 11.844], [3.802, 6.824, 6.281], [8.021, 2.291, 9.963], [9.294, 2.764, 6.17], [8.087, 4.837, 9.509], [5.089, 1.95, 5.898], [4.488, 7.998, 10.344], [2.626, 4.287, 9.551], [7.906, 3.385, 8.771], [2.27, 2.589, 11.409], [3.947, 0.714, 7.799], [3.837, 1.13, 12.761], [9.305, 6.053, 7.321], [10.441, 1.186, 9.997], [6.349, 5.993, 7.276], [1.811, 4.968, 12.341], [5.206, 1.3, 11.89], [7.565, 9.588, 8.77], [6.233, 4.165, 5.339], [10.227, 6.989, 19.748], [6.339, 5.727, 5.669], [6.504, 0.295, 8.544], [4.96, 0.417, 9.056], [1.738, 8.88, 10.882], [2.498, 0.951, 5.654], [7.126, 8.416, 7.751], [6.422, 2.822, 6.207], [9.533, 4.225, 5.445], [10.105, 3.792, 10.667], [5.396, 6.999, 9.466], [4.198, 4.705, 11.461], [4.69, 9.477, 9.758], [5.906, 7.376, 7.981], [5.492, 3.189, 19.752], [8.691, 2.493, 19.827], [8.689, 3.618, 18.145], [8.771, 7.022, 23.467], [5.067, 8.426, 19.775], [1.767, 8.276, 21.882], [3.824, 6.901, 19.911], [1.77, 0.301, 22.077], [3.52, 9.688, 22.366], [5.269, 8.276, 21.884], [8.819, 8.54, 19.797], [0.023, 5.872, 23.89], [3.52, 3.065, 23.838], [8.77, 5.549, 22.081], [0.02, 8.312, 23.839], [5.268, 3.025, 21.881], [7.016, 3.064, 23.837], [7.019, 8.314, 23.842], [3.521, 0.625, 23.891], [1.504, 3.795, 17.774], [2.651, 1.567, 19.253], [0.022, 9.6, 20.263], [3.52, 4.437, 22.366], [0.02, 9.687, 22.369], [6.041, 2.533, 12.537], [8.973, 8.688, 17.787], [0.02, 3.064, 23.835], [7.019, 0.625, 23.896], [1.77, 3.027, 21.881], [6.866, 1.747, 19.821], [10.343, 4.266, 20.242], [3.52, 5.874, 23.893], [10.111, 8.516, 15.33], [8.769, 8.276, 21.884], [5.272, 0.3, 22.077], [7.19, 7.593, 17.18], [9.408, 0.776, 14.734], [5.269, 5.551, 22.078], [3.574, 4.016, 20.258], [7.019, 9.687, 22.371], [4.828, 2.909, 15.127], [1.771, 7.021, 23.464], [8.919, 4.144, 16.136], [7.573, 6.932, 19.183], [7.267, 8.998, 12.135], [8.769, 0.3, 22.082], [10.484, 3.175, 15.603], [5.27, 1.772, 23.465], [1.68, 8.818, 18.238], [8.77, 1.772, 23.466], [5.269, 7.022, 23.467], [7.018, 5.875, 23.891], [5.082, 0.47, 16.803], [8.974, 5.465, 19.229], [1.726, 6.315, 18.21], [0.02, 0.624, 23.892], [1.771, 1.774, 23.464], [0.283, 0.497, 17.345], [2.64, 1.773, 16.306], [1.758, 3.247, 19.655], [7.018, 4.438, 22.366], [3.393, 9.447, 20.194], [0.021, 4.437, 22.365], [0.041, 1.734, 19.745], [6.989, 9.337, 20.261], [8.984, 5.582, 14.562], [9.319, 10.234, 16.367], [1.772, 5.552, 22.074], [1.261, 0.208, 18.998], [3.516, 8.315, 23.836], [8.769, 3.026, 21.882], [2.01, 7.599, 19.801], [9.195, 1.899, 12.231], [9.915, 0.615, 13.141], [7.188, 4.326, 20.177], [3.636, 6.228, 13.776], [2.404, 10.361, 11.051], [1.111, 8.285, 12.23], [0.645, 7.281, 16.876], [2.419, 4.143, 14.896], [6.536, 0.802, 14.648], [10.059, 7.364, 13.331], [7.564, 7.632, 13.574], [7.142, 9.211, 15.956], [1.628, 3.199, 16.155], [6.71, 6.133, 15.925], [7.308, 6.042, 14.293], [6.278, 2.49, 14.27], [4.8, 5.947, 12.525], [6.254, 5.248, 13.16], [9.256, 5.927, 17.256], [4.903, 3.042, 17.901], [9.142, 9.618, 12.543], [7.772, 0.88, 17.038], [4.343, 2.059, 16.581], [1.154, 0.826, 13.107]]}, "structure_after_r2SCAN": {"cell_angstrom": [10.5, 10.5, 29.0], "elements": "Si O O O O O O O O O Si Si O Si O O O O O Si O O Si Si Si O O Si O O O O O Si Si Si Si O O O Si O Si O O Si O Si O O O O O O O Si Si O O Si O Si Si O O Si O O O O O Si Hf Hf O Hf Hf O O O Hf O Hf O O O O O O O O O O O Hf Hf O O O O O O O O O O O Hf O O O Hf O Hf Hf O Hf O O Hf O Hf Hf O O Hf O O Hf O O Hf Hf O Hf O O O Hf O Hf O O Hf O Ge O O O O Ce O O Ce O O Ge O Ge Ge Ge O O O O O Ge O", "tags": "010010000000111110100001100110100011110101010110101010110010011000011110111212122212222222211122112221121221121212111212122211122111212111121221111111111111111111111111", "positions_angstrom": [[1.001, 0.464, 6.102], [0.621, 9.115, 9.754], [0.733, 9.462, 5.476], [10.414, 1.648, 5.761], [1.222, 6.34, 14.58], [9.079, 9.995, 8.44], [3.467, 5.588, 7.314], [7.79, 6.24, 5.114], [2.524, 7.428, 5.489], [0.857, 7.606, 7.427], [3.625, 1.691, 6.566], [9.263, 5.832, 5.697], [7.45, 3.664, 14.924], [6.66, 0.369, 16.118], [6.204, 10.512, 12.103], [5.21, 8.26, 17.891], [9.159, 6.069, 11.796], [1.061, 4.887, 7.664], [2.899, 7.782, 10.383], [0.24, 6.236, 8.057], [2.949, 3.075, 7.053], [9.174, 3.035, 7.794], [0.988, 7.881, 5.825], [9.422, 5.234, 10.452], [2.753, 4.125, 11.158], [4.939, 6.402, 5.166], [7.831, 2.153, 5.736], [2.444, 1.082, 12.074], [10.466, 6.202, 9.636], [4.55, 7.909, 7.246], [4.907, 1.49, 10.286], [6.599, 3.22, 7.794], [0.977, 0.293, 7.708], [2.572, 4.368, 7.927], [9.483, 2.268, 10.716], [0.044, 10.406, 8.974], [2.277, 5.308, 13.903], [7.549, 8.896, 10.232], [10.41, 6.859, 5.104], [5.14, 7.631, 11.86], [3.802, 6.824, 6.281], [8.033, 2.289, 9.967], [9.294, 2.764, 6.17], [8.11, 4.828, 9.527], [5.089, 1.95, 5.898], [4.498, 7.997, 10.348], [2.642, 4.265, 9.543], [7.906, 3.385, 8.771], [2.412, 2.562, 11.412], [3.947, 0.714, 7.799], [3.914, 1.019, 12.753], [9.305, 6.053, 7.321], [10.449, 1.166, 10.008], [6.349, 5.993, 7.276], [1.879, 4.918, 12.336], [5.267, 1.296, 11.878], [7.565, 9.588, 8.77], [6.233, 4.165, 5.339], [9.925, 6.871, 19.901], [6.339, 5.727, 5.669], [6.504, 0.295, 8.544], [4.961, 0.413, 9.056], [1.752, 8.86, 10.875], [2.498, 0.951, 5.654], [7.126, 8.416, 7.751], [6.422, 2.822, 6.207], [9.533, 4.225, 5.445], [10.128, 3.762, 10.692], [5.414, 7.002, 9.472], [4.26, 4.746, 11.401], [4.704, 9.476, 9.77], [5.906, 7.376, 7.981], [5.247, 3.136, 19.778], [8.492, 2.411, 19.845], [8.469, 3.53, 18.144], [8.479, 6.94, 23.501], [4.754, 8.414, 19.794], [1.475, 8.194, 21.916], [3.574, 6.87, 19.964], [1.478, 0.219, 22.111], [3.228, 9.606, 22.4], [4.977, 8.194, 21.918], [8.561, 8.434, 19.826], [-0.269, 5.79, 23.924], [3.228, 2.983, 23.872], [8.478, 5.467, 22.115], [-0.272, 8.23, 23.873], [4.976, 2.944, 21.915], [6.724, 2.982, 23.871], [6.727, 8.232, 23.876], [3.229, 0.543, 23.925], [1.344, 3.614, 17.727], [2.473, 1.51, 19.352], [-0.246, 9.498, 20.302], [3.228, 4.355, 22.4], [-0.272, 9.605, 22.403], [5.997, 2.612, 12.49], [8.724, 8.695, 17.83], [-0.272, 2.982, 23.869], [6.727, 0.543, 23.93], [1.478, 2.945, 21.915], [6.636, 1.71, 19.822], [10.046, 4.133, 20.257], [3.228, 5.792, 23.927], [10.15, 8.373, 15.459], [8.477, 8.194, 21.918], [4.98, 0.219, 22.111], [6.9, 7.734, 17.17], [9.526, 0.58, 14.74], [4.977, 5.469, 22.112], [3.293, 3.973, 20.29], [6.727, 9.605, 22.405], [4.81, 3.017, 15.091], [1.479, 6.939, 23.498], [8.908, 4.041, 16.189], [7.358, 6.856, 19.053], [7.327, 8.986, 12.136], [8.477, 0.218, 22.116], [10.411, 3.029, 15.544], [4.978, 1.69, 23.499], [1.415, 8.595, 18.331], [8.478, 1.69, 23.5], [4.977, 6.94, 23.501], [6.726, 5.793, 23.925], [5.192, 0.62, 16.757], [8.73, 5.379, 19.216], [1.464, 6.059, 18.428], [-0.272, 0.542, 23.926], [1.479, 1.692, 23.498], [0.388, 0.354, 17.378], [2.66, 1.686, 16.216], [1.524, 3.175, 19.651], [6.726, 4.356, 22.4], [3.059, 9.43, 20.212], [-0.271, 4.356, 22.399], [-0.176, 1.601, 19.727], [6.712, 9.221, 20.287], [9.04, 5.61, 14.668], [9.396, 10.132, 16.434], [1.48, 5.47, 22.108], [1.152, 0.067, 19.152], [3.224, 8.233, 23.87], [8.477, 2.944, 21.916], [1.691, 7.417, 19.908], [9.214, 1.848, 12.246], [9.978, 0.564, 13.125], [6.917, 4.282, 20.193], [3.707, 6.098, 13.82], [2.424, 10.338, 11.032], [1.159, 8.259, 12.238], [0.655, 7.037, 16.873], [2.35, 4.06, 14.91], [6.674, 0.99, 14.615], [10.104, 7.329, 13.36], [7.646, 7.607, 13.564], [7.051, 9.303, 15.906], [1.553, 3.034, 16.11], [6.628, 6.27, 15.889], [7.361, 6.02, 14.329], [6.258, 2.636, 14.215], [4.848, 5.945, 12.52], [6.327, 5.284, 13.125], [9.312, 5.752, 17.303], [4.705, 3.105, 17.903], [9.221, 9.565, 12.504], [7.905, 0.935, 16.997], [4.328, 2.128, 16.522], [1.21, 0.837, 13.085]]}, "run_times": ["melt and quench of 2 cells with the learned potential PET-MAD, 64 runs (168 atoms): 2,099 to 6,248 s each on 4 vCPUs (AMD EPYC, Intel Xeon).", "r²SCAN relaxation, 127 runs (168 atoms): 336 to 10,335 s each on 16 vCPUs (AMD EPYC, Intel Xeon).", "HSE06 single point, 4 runs (168 atoms): 605 to 1,280 s each on 16 vCPUs (AMD EPYC, Intel Xeon)."]}